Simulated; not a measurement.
{"formula": "BaAgNbSe4", "space_group": "P2_1/m", "property": "infrared spectrum", "method": {"name": "r²SCAN+rVV10, from the harmonic vibrations at Γ and the Born charges, with the response to a field in r²SCAN", "program": "dft", "known_error": "In our tests of r²SCAN on 200 measured infrared and Raman lines of 41 crystals, half of the frequencies were within 1.6% and nine in ten within 7%, soft ones worst, but no intensity was compared with a measurement."}, "notes": ["By symmetry, the optical modes are 13Ag + 8Bg, seen in Raman spectra alone; and 7Au + 11Bu, seen in infrared spectra alone.", "Only a few kinds of bond are examined in naming a mode's motion, so it may also stretch others.", "The lines are at their harmonic, transverse frequencies, and a negative one is imaginary. Stability away from Γ wasn't calculated. Intensities are areas, averaged over directions and for a mole of the formula as it's written. A relative one has the largest as 100, and is null where symmetry forbids the line. Brackets give the direction of the field that is absorbed. Only the main shares of the kinetic energy are given.", "The remaining notes are on the crystal's structure and ground state.", "r²SCAN+rVV10 puts Cu's and Ag's filled d levels too high, so such a compound's gap is typically 0.6 to 1.1 eV too narrow, and can close."], "caution": "Some of these results are doubtful; see the notes after them.", "values": {"infrared_active_lines": 18, "strongest_line_cm-1": 335, "its_intensity_km_per_mol": 286, "total_intensity_km_per_mol": 1002, "highest_polar_longitudinal_frequency_cm-1": 351, "lines": [{"frequency_cm-1": -7, "symmetry": "Bg", "relative_intensity": null, "raman_active": true, "kinetic_energy": "Se 84%"}, {"frequency_cm-1": 19, "symmetry": "Au (∥ b)", "relative_intensity": 15, "raman_active": false, "kinetic_energy": "Se 56%, Ba 36%"}, {"frequency_cm-1": 35, "symmetry": "Ag", "relative_intensity": null, "raman_active": true, "kinetic_energy": "Ag 63%, Se 24%"}, {"frequency_cm-1": 35, "symmetry": "Bg", "relative_intensity": null, "raman_active": true, "kinetic_energy": "Ag 67%, Se 18%"}, {"frequency_cm-1": 37, "symmetry": "Au (∥ b)", "relative_intensity": 1, "raman_active": false, "kinetic_energy": "Se 90%"}, {"frequency_cm-1": 42, "symmetry": "Bu (⊥ b)", "relative_intensity": 3, "raman_active": false, "kinetic_energy": "Ag 51%, Se 43%"}, {"frequency_cm-1": 47, "symmetry": "Ag", "relative_intensity": null, "raman_active": true, "kinetic_energy": "Se 50%, Ag 24%"}, {"frequency_cm-1": 48, "symmetry": "Au (∥ b)", "relative_intensity": 3, "raman_active": false, "kinetic_energy": "Ag 55%, Ba 29%"}, {"frequency_cm-1": 55, "symmetry": "Bg", "relative_intensity": null, "raman_active": true, "kinetic_energy": "Ba 34%, Se 30%, Nb 19%"}, {"frequency_cm-1": 64, "symmetry": "Ag", "relative_intensity": null, "raman_active": true, "kinetic_energy": "Ba 33%, Se 28%, Ag 24%"}, {"frequency_cm-1": 66, "symmetry": "Au (∥ b)", "relative_intensity": 0, "raman_active": false, "kinetic_energy": "Se 93%"}, {"frequency_cm-1": 69, "symmetry": "Bu (⊥ b)", "relative_intensity": 12, "raman_active": false, "kinetic_energy": "Ba 60%, Ag 29%"}, {"frequency_cm-1": 71, "symmetry": "Bg", "relative_intensity": null, "raman_active": true, "kinetic_energy": "Se 59%, Ba 31%"}, {"frequency_cm-1": 75, "symmetry": "Ag", "relative_intensity": null, "raman_active": true, "kinetic_energy": "Ba 86%"}, {"frequency_cm-1": 81, "symmetry": "Ag", "relative_intensity": null, "raman_active": true, "kinetic_energy": "Se 69%, Ba 18%"}, {"frequency_cm-1": 87, "symmetry": "Bg", "relative_intensity": null, "raman_active": true, "kinetic_energy": "Se 76%"}, {"frequency_cm-1": 89, "symmetry": "Bu (⊥ b)", "relative_intensity": 29, "raman_active": false, "kinetic_energy": "Se 45%, Ba 44%"}, {"frequency_cm-1": 89, "symmetry": "Au (∥ b)", "relative_intensity": 3, "raman_active": false, "kinetic_energy": "Se 67%, Nb 21%"}, {"frequency_cm-1": 91, "symmetry": "Bg", "relative_intensity": null, "raman_active": true, "kinetic_energy": "Se 98%"}, {"frequency_cm-1": 99, "symmetry": "Ag", "relative_intensity": null, "raman_active": true, "kinetic_energy": "Se 52%, Ba 22%"}, {"frequency_cm-1": 100, "symmetry": "Bu (⊥ b)", "relative_intensity": 21, "raman_active": false, "kinetic_energy": "Se 56%, Ag 17%, Ba 17%"}, {"frequency_cm-1": 104, "symmetry": "Ag", "relative_intensity": null, "raman_active": true, "kinetic_energy": "Se 60%, Ag 18%"}, {"frequency_cm-1": 111, "symmetry": "Bu (⊥ b)", "relative_intensity": 18, "raman_active": false, "kinetic_energy": "Se 43%, Nb 25%, Ba 23%"}, {"frequency_cm-1": 116, "symmetry": "Au (∥ b)", "relative_intensity": 11, "raman_active": false, "kinetic_energy": "Se 89%"}, {"frequency_cm-1": 121, "symmetry": "Bg", "relative_intensity": null, "raman_active": true, "kinetic_energy": "Se 90%"}, {"frequency_cm-1": 126, "symmetry": "Ag", "relative_intensity": null, "raman_active": true, "kinetic_energy": "Se 69%, Ag 19%"}, {"frequency_cm-1": 127, "symmetry": "Bu (⊥ b)", "relative_intensity": 1, "raman_active": false, "kinetic_energy": "Se 61%, Ag 27%"}, {"frequency_cm-1": 146, "symmetry": "Ag", "relative_intensity": null, "raman_active": true, "kinetic_energy": "Se 83%"}, {"frequency_cm-1": 147, "symmetry": "Bu (⊥ b)", "relative_intensity": 0, "raman_active": false, "kinetic_energy": "Se 89%"}, {"frequency_cm-1": 170, "symmetry": "Ag", "relative_intensity": null, "raman_active": true, "kinetic_energy": "Se 74%, Ag 19%"}, {"frequency_cm-1": 170, "symmetry": "Bu (⊥ b)", "relative_intensity": 6, "raman_active": false, "kinetic_energy": "Se 73%, Ag 15%"}, {"frequency_cm-1": 253, "symmetry": "Bu (⊥ b)", "relative_intensity": 7, "raman_active": false, "kinetic_energy": "Se 98%", "motion": "stretches Nb–Se"}, {"frequency_cm-1": 255, "symmetry": "Ag", "relative_intensity": null, "raman_active": true, "kinetic_energy": "Se 99%", "motion": "stretches Nb–Se"}, {"frequency_cm-1": 303, "symmetry": "Ag", "relative_intensity": null, "raman_active": true, "kinetic_energy": "Nb 57%, Se 43%", "motion": "stretches Nb–Se"}, {"frequency_cm-1": 309, "symmetry": "Bu (⊥ b)", "relative_intensity": 65, "raman_active": false, "kinetic_energy": "Nb 54%, Se 45%", "motion": "stretches Nb–Se"}, {"frequency_cm-1": 313, "symmetry": "Bg", "relative_intensity": null, "raman_active": true, "kinetic_energy": "Nb 55%, Se 44%", "motion": "stretches Nb–Se"}, {"frequency_cm-1": 316, "symmetry": "Au (∥ b)", "relative_intensity": 53, "raman_active": false, "kinetic_energy": "Nb 55%, Se 44%", "motion": "stretches Nb–Se"}, {"frequency_cm-1": 333, "symmetry": "Ag", "relative_intensity": null, "raman_active": true, "kinetic_energy": "Nb 60%, Se 39%", "motion": "stretches Nb–Se"}, {"frequency_cm-1": 335, "symmetry": "Bu (⊥ b)", "relative_intensity": 100, "raman_active": false, "kinetic_energy": "Nb 59%, Se 40%", "motion": "stretches Nb–Se"}]}, "structure": {"cell": {"a": 6.259, "b": 7.461, "c": 8.871, "beta": 104.79}, "sites": [["Ag", "2e", 0.1966, 0.25, 0.3533], ["Ba", "2e", 0.262, 0.25, 0.9206], ["Nb", "2e", 0.6958, 0.25, 0.3109], ["Se", "2e", 0.8526, 0.25, 0.0857], ["Se", "2e", 0.9611, 0.25, 0.5576], ["Se", "4f", 0.4562, -0.0065, 0.2737]], "relaxed_in": "r²SCAN+rVV10", "starting_structure": "a calculated one from the Alexandria database"}, "ground_state": {"method": "r²SCAN+rVV10", "program": "dft", "energy_above_hull_meV_per_atom": 70, "magnetic_order": "none"}, "notes_on_the_results": {"notes": ["The Born charges, as means over directions and each element's atoms, are 0.78 for Ag, 3.05 for Ba, 2.65 for Nb and −1.62 for Se. A line's dipole needn't follow from the mean Born charges, since their principal values run from 2.57 to 3.83 for Ba, from 2.24 to 3.43 for Nb and from −3.59 to −0.52 for Se.", "The polar mode at 19 cm⁻¹ is so soft that a small error in the forces would move it far.", "The lowest vibration at Γ, at 7i cm⁻¹, is too near zero to tell whether the crystal would distort."]}, "run_times": {"this_property": ["r²SCAN+rVV10 finite-difference Γ-point phonons with their ground state (14 atoms, 36 k-points): 2.2 min on 16 vCPUs (Intel Xeon).", "r²SCAN DFPT permittivity and Born charges with their ground state (14 atoms, 36 k-points, further k-points of its own for the field's response): 34 s on 16 vCPUs (Intel Xeon).", "Together these used 44 vCPU-minutes."]}}